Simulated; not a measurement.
{"material": "amorphous SiO₂/largely crystalline HfO₂ with an oxide layer of 75% Po and 25% Ta", "family": "dipole layers between amorphous silica and largely crystalline hafnia", "design": {"dopant": "Po", "codopant": "Ta", "share": 25}, "added_cations_1e14_per_cm2": {"Po": 5.44, "Ta": 1.81}, "method": "Learned potentials made this structure. NEP89 quenched the two films, and PET-MAD relaxed them, and then, with every mass set to 25 u, melted the middle of the stack at 5000 K, held it at 3200 K for 4.5 ps, cooled it to 1400 K in 9 ps and then to 100 K, and relaxed it. r²SCAN at 500 eV (PAW, Γ point, dipole correction) then relaxed it for up to 12 steps, towards 0.12 eV/Å. Atoms tagged 0 stayed where the potentials put them, and those tagged 2 moved as one body. The undoped stacks' and crystalline oxides' values were calculated beforehand in the DFT code, with the same PAW files. A threshold shift is the vacuum step of a blank, which is the same stack with a layer of HfO₂, less this stack's.", "check_against_measurements": "This method missed its check: for six elements, differences between mean shifts were 0.32 V off, where 0.25 was allowed and predicting no change gives 0.44. That supports a large change's direction, and not its size. The other quantities are unchecked. No measured shift was compared for Po.", "limits": "There is no silicon channel, gate metal or fixed charge, and the layer was put at the interface by hand. The potentials have no explicit long-range electrostatics. PET-MAD's energies favour large dipoles more than r²SCAN's do, so it probably exaggerates differences between layers. The slab's free faces can set its gap. The melt's height is fixed by an assumed volume for each oxide, which the added thickness mostly repeats.", "note": "This is one small glass. Its step scatters from glass to glass by 0.6 to 1.2 V, depending on the layer, so only the mean of many is a prediction. A state's shares are as the DFT code divides it among the atoms, and another division would give other shares.", "zero_of_the_shifts": "The blank only adds HfO₂ to HfO₂, which should shift nothing, yet its vacuum step lies 0.26 ± 0.05 V from that of the stack with no layer, for an unknown cause. So the zero of these shifts is unsure by about that much, and those from the blank were mostly more negative than the measured ones.", "threshold_shift_of_all_cells_V": {"mean": -0.857, "standard_error": 0.063, "cells": 126, "mean_from_the_stack_with_no_layer": -0.587}, "r2SCAN": {"vacuum_step_hafnia_less_silica_eV": -0.995, "slab_gap_eV": 3.143, "highest_filled_state_shares": {"O": 0.93, "Si": 0.01, "Hf": 0.03, "Po": 0.03, "Ta": 0.0}, "lowest_empty_state_shares": {"O": 0.45, "Si": 0.0, "Hf": 0.03, "Po": 0.51, "Ta": 0.0}, "threshold_shift_V": -0.598, "largest_force_left_eV_per_angstrom": 1.202, "dopants": {"Po": {"effective_coordination_number": 3.65, "oxygen_bond_angstrom": 2.086, "share_of_its_oxygens_on_Si": 0.11, "share_of_its_oxygens_on_Hf": 0.63}, "Ta": {"effective_coordination_number": 4.83, "oxygen_bond_angstrom": 1.915, "share_of_its_oxygens_on_Si": 0.56, "share_of_its_oxygens_on_Hf": 0.11}}, "Si_O_Si_bridges": 43, "oxygens_on_one_Si": 10, "O_O_bonds": 0}, "structure_from_the_learned_potentials": {"cell_angstrom": [10.5, 10.5, 30.0], "elements": "O O O Si O O Si O O Si Si Si O O Si Si O Si O Si O Si Si Si O O Si O Si O O O Si Si O O Si O O Si O O Si O O O O O O O O O O Si O Si Si O O Si O O O O O O O O Si O O O O O O O Hf Hf Hf Hf Hf Hf O Hf O Hf O O O O Hf O Hf O O O Hf O O Hf O O O O O O Hf Hf O O O O Hf Hf O O O O O O O O O O Hf O O O O O Hf Hf Hf Hf O Hf O Hf O O O O O Hf Po Po O Po O O O O O O Ta O O O Po Po O O Ta O O O O Po O", "tags": "1001000010000011101111011111001000101000010000101111001100011000011101012112222121111112122211222211221111112121212121112122212122112222121212211111111111111111111111111", "positions_angstrom": [[0.914, 10.175, 13.139], [1.394, 6.51, 7.701], [8.62, 4.161, 5.444], [0.744, 6.749, 11.128], [8.257, 10.079, 8.984], [5.277, 7.773, 5.916], [3.845, 8.242, 6.484], [9.301, 0.424, 6.882], [5.002, 8.4, 10.413], [4.896, 7.31, 9.194], [1.675, 0.043, 9.069], [8.517, 4.153, 8.572], [9.757, 8.275, 7.615], [2.667, 0.768, 8.032], [8.43, 9.63, 10.545], [6.911, 1.529, 11.182], [7.268, 2.95, 14.304], [6.628, 7.547, 6.769], [4.393, 5.919, 9.854], [0.905, 9.714, 11.622], [4.023, 2.277, 10.225], [7.631, 7.594, 12.596], [4.367, 3.67, 6.486], [4.729, 8.368, 12.043], [2.338, 1.918, 12.835], [1.979, 5.72, 10.967], [8.784, 5.172, 11.706], [9.931, 9.995, 11.011], [2.022, 5.938, 6.319], [6.277, 7.185, 8.336], [8.171, 8.154, 11.144], [3.202, 4.806, 6.352], [3.911, 0.792, 7.022], [8.727, 9.536, 7.533], [6.562, 2.33, 9.801], [3.847, 7.892, 8.087], [8.575, 2.724, 13.359], [3.892, 2.138, 6.064], [4.679, 3.568, 8.076], [0.535, 7.675, 8.422], [0.061, 2.708, 6.613], [9.182, 4.127, 12.885], [7.195, 4.681, 6.114], [7.486, 8.92, 6.702], [1.434, 8.998, 8.665], [0.747, 5.16, 5.602], [9.694, 1.815, 14.092], [3.81, 9.864, 6.241], [10.481, 7.021, 9.744], [7.204, 10.462, 11.151], [6.144, 8.201, 12.864], [6.273, 0.534, 14.47], [7.202, 4.192, 7.652], [10.064, 4.243, 6.263], [8.185, 2.154, 11.892], [3.57, 5.757, 11.251], [5.148, 2.332, 9.004], [7.341, 6.294, 6.053], [0.371, 0.977, 8.868], [5.958, 2.101, 14.83], [1.978, 10.497, 10.661], [2.702, 7.331, 5.729], [9.688, 4.899, 7.715], [8.979, 2.593, 8.688], [5.714, 4.137, 5.636], [1.294, 8.146, 11.675], [4.585, 2.677, 14.104], [8.516, 4.721, 10.135], [9.943, 1.676, 7.737], [3.929, 4.371, 11.999], [5.21, 1.019, 8.018], [4.099, 9.54, 12.906], [9.847, 0.922, 24.556], [1.29, 6.257, 15.033], [6.962, 2.18, 19.308], [1.098, 3.315, 22.54], [2.85, 4.732, 23.022], [1.098, 2.07, 24.128], [8.104, 7.314, 24.131], [4.996, 9.459, 14.903], [6.35, 4.733, 23.021], [8.155, 3.352, 20.347], [9.574, 7.434, 20.203], [8.108, 8.839, 20.391], [2.67, 1.7, 20.822], [9.954, 0.549, 18.526], [6.133, 7.573, 15.541], [8.109, 8.564, 22.549], [4.711, 0.579, 18.923], [1.1, 5.843, 22.741], [9.851, 9.978, 23.034], [1.101, 8.564, 22.548], [1.192, 3.05, 20.37], [10.3, 6.547, 17.324], [9.854, 8.61, 24.511], [2.849, 8.612, 24.504], [8.099, 2.067, 24.126], [2.847, 3.365, 24.496], [2.866, 9.341, 20.816], [6.445, 5.91, 19.288], [9.848, 3.363, 24.502], [4.598, 0.594, 22.737], [0.688, 9.478, 18.591], [9.807, 2.037, 19.921], [1.625, 2.421, 15.492], [3.816, 3.29, 18.908], [4.724, 8.633, 20.507], [3.032, 5.402, 19.093], [4.601, 5.847, 22.733], [6.47, 4.525, 20.846], [6.347, 3.364, 24.492], [5.627, 1.617, 12.124], [2.847, 9.98, 23.03], [6.552, 0.776, 17.795], [2.854, 6.17, 24.55], [9.976, 4.458, 20.905], [8.101, 0.59, 22.742], [9.885, 9.877, 20.917], [6.592, 7.485, 20.491], [2.698, 4.528, 20.914], [2.849, 0.924, 24.552], [2.844, 4.199, 16.774], [1.097, 0.592, 22.743], [4.596, 3.32, 22.538], [6.349, 9.981, 23.03], [1.147, 4.406, 18.859], [6.351, 6.17, 24.549], [1.292, 1.797, 18.379], [8.105, 3.315, 22.54], [8.102, 5.843, 22.738], [10.18, 5.781, 19.216], [4.539, 6.594, 16.282], [4.598, 2.07, 24.122], [4.602, 7.316, 24.128], [9.85, 6.168, 24.554], [9.851, 4.73, 23.026], [7.4, 7.197, 18.006], [1.101, 7.315, 24.132], [10.081, 6.105, 11.981], [6.352, 8.612, 24.502], [6.29, 9.901, 20.955], [4.6, 8.569, 22.546], [6.347, 0.924, 24.55], [0.974, 8.584, 20.369], [4.616, 2.051, 20.399], [2.982, 2.134, 17.278], [1.494, 6.772, 19.747], [9.003, 10.468, 15.077], [9.096, 8.773, 16.431], [8.28, 4.855, 18.972], [5.845, 2.184, 16.459], [8.109, 10.158, 18.886], [8.49, 7.965, 13.907], [5.685, 9.852, 16.777], [3.982, 2.503, 12.166], [3.914, 6.962, 12.241], [8.681, 0.992, 16.858], [3.52, 8.182, 15.572], [8.146, 7.051, 16.095], [1.314, 7.761, 16.455], [7.496, 5.994, 12.262], [3.313, 0.268, 15.151], [1.754, 0.846, 14.413], [4.3, 6.806, 19.897], [5.057, 5.487, 17.905], [2.765, 6.757, 17.477], [4.177, 5.418, 14.791], [2.372, 4.526, 14.779], [0.482, 10.472, 15.666]]}, "structure_after_r2SCAN": {"cell_angstrom": [10.5, 10.5, 30.0], "elements": "O O O Si O O Si O O Si Si Si O O Si Si O Si O Si O Si Si Si O O Si O Si O O O Si Si O O Si O O Si O O Si O O O O O O O O O O Si O Si Si O O Si O O O O O O O O Si O O O O O O O Hf Hf Hf Hf Hf Hf O Hf O Hf O O O O Hf O Hf O O O Hf O O Hf O O O O O O Hf Hf O O O O Hf Hf O O O O O O O O O O Hf O O O O O Hf Hf Hf Hf O Hf O Hf O O O O O Hf Po Po O Po O O O O O O Ta O O O Po Po O O Ta O O O O Po O", "tags": "1001000010000011101111011111001000101000010000101111001100011000011101012112222121111112122211222211221111112121212121112122212122112222121212211111111111111111111111111", "positions_angstrom": [[0.891, 10.187, 13.105], [1.394, 6.51, 7.701], [8.62, 4.161, 5.444], [0.717, 6.748, 11.115], [8.257, 10.079, 8.984], [5.277, 7.773, 5.916], [3.845, 8.242, 6.484], [9.301, 0.424, 6.882], [4.913, 8.442, 10.374], [4.896, 7.31, 9.194], [1.675, 0.043, 9.069], [8.517, 4.153, 8.572], [9.757, 8.275, 7.615], [2.667, 0.768, 8.032], [8.421, 9.65, 10.532], [6.896, 1.55, 11.186], [7.26, 2.893, 14.344], [6.628, 7.547, 6.769], [4.406, 5.923, 9.872], [0.891, 9.713, 11.6], [4.034, 2.292, 10.239], [7.578, 7.597, 12.462], [4.367, 3.67, 6.486], [4.674, 8.397, 12.005], [2.264, 2.03, 12.832], [1.959, 5.728, 10.942], [8.758, 5.176, 11.691], [9.919, 10.006, 11.0], [2.022, 5.938, 6.319], [6.277, 7.185, 8.336], [8.172, 8.144, 11.039], [3.202, 4.806, 6.352], [3.911, 0.792, 7.022], [8.727, 9.536, 7.533], [6.564, 2.334, 9.795], [3.847, 7.892, 8.087], [8.546, 2.739, 13.353], [3.892, 2.138, 6.064], [4.679, 3.568, 8.076], [0.535, 7.675, 8.422], [0.061, 2.708, 6.613], [9.1, 4.173, 12.924], [7.195, 4.681, 6.114], [7.486, 8.92, 6.702], [1.434, 8.998, 8.665], [0.747, 5.16, 5.602], [9.683, 1.824, 14.047], [3.81, 9.864, 6.241], [10.464, 7.012, 9.731], [7.209, 10.484, 11.169], [6.129, 8.23, 12.68], [6.133, 0.564, 14.526], [7.202, 4.192, 7.652], [10.064, 4.243, 6.263], [8.177, 2.189, 11.877], [3.546, 5.778, 11.249], [5.148, 2.332, 9.004], [7.341, 6.294, 6.053], [0.371, 0.977, 8.868], [5.88, 2.143, 14.869], [1.979, 10.496, 10.659], [2.702, 7.331, 5.729], [9.688, 4.899, 7.715], [8.979, 2.593, 8.688], [5.714, 4.137, 5.636], [1.264, 8.144, 11.668], [4.551, 2.754, 14.107], [8.517, 4.708, 10.132], [9.943, 1.676, 7.737], [3.882, 4.4, 12.024], [5.21, 1.019, 8.018], [4.038, 9.564, 12.883], [9.554, 1.156, 24.539], [1.037, 6.32, 14.965], [6.639, 2.331, 19.379], [0.805, 3.55, 22.523], [2.558, 4.967, 23.004], [0.805, 2.304, 24.111], [7.811, 7.549, 24.114], [4.758, 9.593, 14.912], [6.057, 4.968, 23.004], [7.836, 3.58, 20.341], [9.261, 7.656, 20.115], [7.807, 9.036, 20.457], [2.348, 1.889, 20.881], [9.674, 0.682, 18.779], [5.906, 7.772, 15.255], [7.816, 8.798, 22.532], [4.503, 0.463, 19.192], [0.807, 6.077, 22.724], [9.558, 10.213, 23.017], [0.808, 8.799, 22.531], [0.883, 3.276, 20.403], [9.998, 6.624, 17.251], [9.561, 8.845, 24.494], [2.556, 8.847, 24.487], [7.806, 2.302, 24.109], [2.555, 3.599, 24.479], [2.549, 9.582, 20.82], [6.094, 6.093, 19.223], [9.556, 3.598, 24.484], [4.306, 0.829, 22.72], [0.449, 9.655, 18.574], [9.498, 2.278, 20.041], [1.359, 2.536, 15.466], [3.458, 3.316, 18.904], [4.425, 9.017, 20.385], [2.752, 5.597, 19.091], [4.308, 6.081, 22.716], [6.145, 4.75, 20.822], [6.054, 3.598, 24.475], [5.633, 1.683, 12.15], [2.554, 10.215, 23.013], [6.24, 0.845, 17.922], [2.561, 6.404, 24.532], [9.675, 4.712, 20.892], [7.808, 0.825, 22.725], [9.633, 10.153, 20.805], [6.3, 7.759, 20.286], [2.447, 4.731, 20.903], [2.556, 1.159, 24.535], [2.473, 4.238, 16.823], [0.804, 0.827, 22.726], [4.304, 3.555, 22.521], [6.056, 10.216, 23.013], [0.862, 4.584, 18.865], [6.058, 6.405, 24.532], [0.926, 1.969, 18.425], [7.812, 3.549, 22.523], [7.809, 6.078, 22.72], [9.882, 5.964, 19.18], [4.41, 6.855, 16.416], [4.305, 2.304, 24.105], [4.309, 7.551, 24.111], [9.557, 6.403, 24.537], [9.558, 4.964, 23.009], [6.733, 7.1, 17.559], [0.808, 7.55, 24.115], [10.063, 6.098, 11.978], [6.059, 8.847, 24.484], [6.069, 10.134, 21.002], [4.307, 8.803, 22.528], [6.054, 1.158, 24.533], [0.72, 8.759, 20.342], [4.274, 2.227, 20.464], [2.512, 2.243, 17.308], [1.196, 6.969, 19.687], [8.829, 10.614, 15.226], [8.784, 8.79, 16.366], [7.967, 5.072, 18.962], [5.729, 2.231, 16.494], [7.785, 10.243, 18.869], [8.415, 7.943, 13.8], [5.39, 9.943, 16.852], [3.956, 2.534, 12.182], [3.862, 6.992, 12.239], [8.57, 1.132, 16.986], [3.302, 8.327, 15.643], [7.852, 7.128, 15.804], [0.99, 7.815, 16.388], [7.438, 5.994, 12.169], [3.103, 0.43, 15.107], [1.538, 0.967, 14.361], [3.972, 7.182, 19.77], [4.6, 5.493, 18.006], [2.466, 6.794, 17.387], [3.985, 5.572, 15.027], [2.238, 4.673, 14.83], [0.347, 10.472, 15.628]]}, "run_times": ["melt and quench of 2 cells with the learned potential PET-MAD, 64 runs (169 atoms): 2,143 to 4,948 s each on 4 vCPUs (AMD EPYC, Intel Xeon).", "r²SCAN relaxation, 128 runs (169 atoms): 543 to 2,041 s each on 16 vCPUs (AMD EPYC, Intel Xeon).", "HSE06 single point, 4 runs (169 atoms): 779 to 1,603 s each on 16 vCPUs (AMD EPYC)."]}